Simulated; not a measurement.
{"material": "amorphous La₀.₈Sn₀.₂O₁.₆ on GaN", "family": "amorphous insulators on GaN and silicon carbide", "design": {"channel": "GaN", "host": "La", "guest": "Sn", "share": 0.2, "nitrogen": 0}, "what": "one periodic stack of amorphous La₀.₈Sn₀.₂O₁.₆ and GaN(0001), with two interfaces", "formula": "Ga120La32Sn8H18N120O73", "method": "Quenched from the melt with the learned potential PET-MAD, and partly relaxed in r²SCAN with the channel's inner planes held. The barriers use this stack's line-up, HSE06 edges for the channel, and dielectric-dependent PBE0 edges for the vibrating glass. The channel is two mirrored halves, whose backs are capped with hydrogen and face each other across a gap.", "check_against_measurements": {"summary": "Barriers for holes were compared with 18 photoemission values from three groups, mostly of simple oxides on GaN. A change of insulator within one group's values was 0.63 eV off, against 1.03 eV for predicting no change, but among the metal oxides alone it was hardly better than predicting no change. Barriers for electrons failed the same check (1.6 eV off, no better than no change), and oxynitrides, the interface's own dipole and the other properties are unchecked.", "properties": {"barrier for holes": {"bar": "missed, with an error in a change of 0.63 eV, where 0.5 was allowed and predicting no change gives 1.03", "least_change_taken_as_resolved": "0.65 eV"}}, "failed": {"barrier for electrons": "an error in a change of 1.63 eV, against a bar of 0.50 and 1.60 for predicting no change"}}, "known_limit": "Against 12 measured cases on GaN and SiC, ten of this method's conduction edges were within about 0.8 eV, as often high as low. MgO's was about 3 eV too low, and that of an oxide of Al and Ti 1.5 eV too high. So a change in the barrier for electrons between insulators was no better than predicting none.", "caveats": ["By our own rule, a cell is partly crystallised if its cations' strongest Bragg peak is over half a perfect crystal's. Glassy ones have 0.15 to 0.4 of it, and some lie between.", "The hybrid's gaps of these glasses can miss those of real films by about 2 eV either way. Silica's is 9.9 eV against a measured 8.9 (Afanas'ev and Stesmans, 2000), and MgO's barriers on GaN are 2.3 eV for holes and 0.1 for electrons, against a measured 1.2 and 2.8 (Supardan and colleagues, 2019)."], "against_photoemission": "This very pair wasn't compared. In the check's La₂O₃ on GaN, the barrier for holes is 0.97 eV below one group's measured value. This design may miss by another amount.", "quench_ps": 13.8, "partly_crystallised": false, "strongest_bragg_peak_of_the_cations": 0.364, "barriers_ev": {"electrons": 1.475, "holes": 0.278}, "r2scan_gap_at_one_k_point_ev": 1.7, "largest_force_left_ev_angstrom": 0.161, "structure_from_learned_potential": {"lattice_angstrom": [[9.567, 5.524, 0.0], [-9.567, 5.524, 0.0], [0.0, 0.0, 48.565]], "sites_fractional": [["Ga", 0.0009, 0.5033, 0.5797], ["Ga", 0.1567, 0.8428, 0.5762], ["Ga", 0.0185, 0.9955, 0.5726], ["Ga", 0.1698, 0.3283, 0.5807], ["Ga", 0.3334, 0.668, 0.5805], ["Ga", 0.3362, 0.1675, 0.5677], ["Ga", 0.4956, 0.4952, 0.58], ["Ga", 0.6586, 0.8284, 0.5776], ["Ga", 0.4894, 0.9973, 0.5788], ["Ga", 0.6713, 0.3293, 0.5803], ["Ga", 0.8282, 0.663, 0.5774], ["Ga", 0.8402, 0.1632, 0.5813], ["N", 0.167, 0.6745, 0.5668], ["N", 0.3285, 0.9969, 0.5619], ["N", 0.1704, 0.1698, 0.5615], ["N", 0.3301, 0.4983, 0.5659], ["N", 0.4964, 0.8348, 0.5649], ["N", 0.5067, 0.3334, 0.5651], ["N", 0.6605, 0.6617, 0.565], ["N", 0.8413, 0.9959, 0.5665], ["N", 0.6685, 0.1607, 0.5669], ["N", 0.8314, 0.4965, 0.5653], ["N", 0.9881, 0.8194, 0.5604], ["N", 0.0027, 0.334, 0.5671], ["Ga", 0.1669, 0.6671, 0.5254], ["Ga", 0.3332, 0.9972, 0.5222], ["Ga", 0.1655, 0.1683, 0.5219], ["Ga", 0.3328, 0.4999, 0.5255], ["Ga", 0.4989, 0.833, 0.5247], ["Ga", 0.5046, 0.3372, 0.5237], ["Ga", 0.6662, 0.6662, 0.5247], ["Ga", 0.8331, 0.9996, 0.5249], ["Ga", 0.6674, 0.166, 0.5256], ["Ga", 0.8337, 0.4998, 0.5249], ["Ga", 0.9983, 0.8306, 0.5218], ["Ga", 0.0003, 0.3334, 0.5258], ["N", 0.0, 0.5, 0.5111], ["N", 0.1667, 0.8333, 0.5111], ["N", 0.0, 0.0, 0.5111], ["N", 0.1667, 0.3333, 0.5111], ["N", 0.3333, 0.6667, 0.5111], ["N", 0.3333, 0.1667, 0.5111], ["N", 0.5, 0.5, 0.5111], ["N", 0.6667, 0.8333, 0.5111], ["N", 0.5, 0.0, 0.5111], ["N", 0.6667, 0.3333, 0.5111], ["N", 0.8333, 0.6667, 0.5111], ["N", 0.8333, 0.1667, 0.5111], ["Ga", 0.0, 0.5, 0.4708], ["Ga", 0.1667, 0.8333, 0.4708], ["Ga", 0.0, 0.0, 0.4708], ["Ga", 0.1667, 0.3333, 0.4708], ["Ga", 0.3333, 0.6667, 0.4708], ["Ga", 0.3333, 0.1667, 0.4708], ["Ga", 0.5, 0.5, 0.4708], ["Ga", 0.6667, 0.8333, 0.4708], ["Ga", 0.5, 0.0, 0.4708], ["Ga", 0.6667, 0.3333, 0.4708], ["Ga", 0.8333, 0.6667, 0.4708], ["Ga", 0.8333, 0.1667, 0.4708], ["N", 0.1667, 0.6667, 0.4576], ["N", 0.3333, 1.0, 0.4576], ["N", 0.1667, 0.1667, 0.4576], ["N", 0.3333, 0.5, 0.4576], ["N", 0.5, 0.8333, 0.4576], ["N", 0.5, 0.3333, 0.4576], ["N", 0.6667, 0.6667, 0.4576], ["N", 0.8333, 1.0, 0.4576], ["N", 0.6667, 0.1667, 0.4576], ["N", 0.8333, 0.5, 0.4576], ["N", 0.0, 0.8333, 0.4576], ["N", 1.0, 0.3333, 0.4576], ["Ga", 0.1667, 0.6667, 0.4173], ["Ga", 0.3333, 1.0, 0.4173], ["Ga", 0.1667, 0.1667, 0.4173], ["Ga", 0.3333, 0.5, 0.4173], ["Ga", 0.5, 0.8333, 0.4173], ["Ga", 0.5, 0.3333, 0.4173], ["Ga", 0.6667, 0.6667, 0.4173], ["Ga", 0.8333, 1.0, 0.4173], ["Ga", 0.6667, 0.1667, 0.4173], ["Ga", 0.8333, 0.5, 0.4173], ["Ga", 0.0, 0.8333, 0.4173], ["Ga", 1.0, 0.3333, 0.4173], ["N", 0.0, 0.5, 0.4041], ["N", 0.1667, 0.8333, 0.4041], ["N", 0.0, 0.0, 0.4041], ["N", 0.1667, 0.3333, 0.4041], ["N", 0.3333, 0.6667, 0.4041], ["N", 0.3333, 0.1667, 0.4041], ["N", 0.5, 0.5, 0.4041], ["N", 0.6667, 0.8333, 0.4041], ["N", 0.5, 0.0, 0.4041], ["N", 0.6667, 0.3333, 0.4041], ["N", 0.8333, 0.6667, 0.4041], ["N", 0.8333, 0.1667, 0.4041], ["Ga", 0.0, 0.5, 0.3638], ["Ga", 0.1667, 0.8333, 0.3638], ["Ga", 0.0, 0.0, 0.3638], ["Ga", 0.1667, 0.3333, 0.3638], ["Ga", 0.3333, 0.6667, 0.3638], ["Ga", 0.3333, 0.1667, 0.3638], ["Ga", 0.5, 0.5, 0.3638], ["Ga", 0.6667, 0.8333, 0.3638], ["Ga", 0.5, 0.0, 0.3638], ["Ga", 0.6667, 0.3333, 0.3638], ["Ga", 0.8333, 0.6667, 0.3638], ["Ga", 0.8333, 0.1667, 0.3638], ["N", 0.1667, 0.6667, 0.3506], ["N", 0.3333, 1.0, 0.3506], ["N", 0.1667, 0.1667, 0.3506], ["N", 0.3333, 0.5, 0.3506], ["N", 0.5, 0.8333, 0.3506], ["N", 0.5, 0.3333, 0.3506], ["N", 0.6667, 0.6667, 0.3506], ["N", 0.8333, 1.0, 0.3506], ["N", 0.6667, 0.1667, 0.3506], ["N", 0.8333, 0.5, 0.3506], ["N", 0.0, 0.8333, 0.3506], ["N", 1.0, 0.3333, 0.3506], ["H", 0.3333, 1.0, 0.3296], ["H", 0.1667, 0.1667, 0.3296], ["H", 0.3333, 0.5, 0.3296], ["H", 0.5, 0.8333, 0.3296], ["H", 0.6667, 0.6667, 0.3296], ["H", 0.6667, 0.1667, 0.3296], ["H", 0.8333, 0.5, 0.3296], ["H", 0.0, 0.8333, 0.3296], ["H", 1.0, 0.3333, 0.3296], ["Ga", 0.993, 0.4908, 0.9979], ["Ga", 0.1696, 0.8336, 0.9971], ["Ga", 0.9979, 0.9915, 0.9996], ["Ga", 0.1712, 0.3329, 1.0], ["Ga", 0.3275, 0.6626, 0.0067], ["Ga", 0.3281, 0.1653, 0.9982], ["Ga", 0.5065, 0.5157, 0.9997], ["Ga", 0.6705, 0.8335, 0.0084], ["Ga", 0.5029, 0.0055, 0.0068], ["Ga", 0.6613, 0.3373, 0.9983], ["Ga", 0.8408, 0.6645, 0.9996], ["Ga", 0.8426, 0.1682, 0.9984], ["N", 0.1618, 0.6635, 0.0124], ["N", 0.3343, 0.0006, 0.013], ["N", 0.1624, 0.1605, 0.0134], ["N", 0.3368, 0.5032, 0.0146], ["N", 0.4993, 0.8331, 0.0122], ["N", 0.4941, 0.338, 0.012], ["N", 0.6757, 0.6705, 0.0149], ["N", 0.8345, 0.001, 0.0142], ["N", 0.6719, 0.1702, 0.0121], ["N", 0.83, 0.4946, 0.0134], ["N", 0.0062, 0.8308, 0.0133], ["N", 0.0045, 0.3333, 0.0132], ["Ga", 0.1627, 0.666, 0.0535], ["Ga", 0.3304, 0.0002, 0.0538], ["Ga", 0.1662, 0.1657, 0.0531], ["Ga", 0.3334, 0.4978, 0.0546], ["Ga", 0.4995, 0.8332, 0.0559], ["Ga", 0.499, 0.3333, 0.0526], ["Ga", 0.6681, 0.6643, 0.0549], ["Ga", 0.8369, 0.0033, 0.0545], ["Ga", 0.6705, 0.1705, 0.0536], ["Ga", 0.833, 0.4992, 0.0531], ["Ga", 0.0006, 0.8331, 0.0531], ["Ga", 0.0013, 0.3343, 0.053], ["N", 0.0, 0.5, 0.0667], ["N", 0.1667, 0.8333, 0.0667], ["N", 0.0, 0.0, 0.0667], ["N", 0.1667, 0.3333, 0.0667], ["N", 0.3333, 0.6667, 0.0667], ["N", 0.3333, 0.1667, 0.0667], ["N", 0.5, 0.5, 0.0667], ["N", 0.6667, 0.8333, 0.0667], ["N", 0.5, 0.0, 0.0667], ["N", 0.6667, 0.3333, 0.0667], ["N", 0.8333, 0.6667, 0.0667], ["N", 0.8333, 0.1667, 0.0667], ["Ga", 0.0, 0.5, 0.107], ["Ga", 0.1667, 0.8333, 0.107], ["Ga", 0.0, 0.0, 0.107], ["Ga", 0.1667, 0.3333, 0.107], ["Ga", 0.3333, 0.6667, 0.107], ["Ga", 0.3333, 0.1667, 0.107], ["Ga", 0.5, 0.5, 0.107], ["Ga", 0.6667, 0.8333, 0.107], ["Ga", 0.5, 0.0, 0.107], ["Ga", 0.6667, 0.3333, 0.107], ["Ga", 0.8333, 0.6667, 0.107], ["Ga", 0.8333, 0.1667, 0.107], ["N", 0.1667, 0.6667, 0.1201], ["N", 0.3333, 1.0, 0.1201], ["N", 0.1667, 0.1667, 0.1201], ["N", 0.3333, 0.5, 0.1201], ["N", 0.5, 0.8333, 0.1201], ["N", 0.5, 0.3333, 0.1201], ["N", 0.6667, 0.6667, 0.1201], ["N", 0.8333, 1.0, 0.1201], ["N", 0.6667, 0.1667, 0.1201], ["N", 0.8333, 0.5, 0.1201], ["N", 0.0, 0.8333, 0.1201], ["N", 1.0, 0.3333, 0.1201], ["Ga", 0.1667, 0.6667, 0.1604], ["Ga", 0.3333, 1.0, 0.1604], ["Ga", 0.1667, 0.1667, 0.1604], ["Ga", 0.3333, 0.5, 0.1604], ["Ga", 0.5, 0.8333, 0.1604], ["Ga", 0.5, 0.3333, 0.1604], ["Ga", 0.6667, 0.6667, 0.1604], ["Ga", 0.8333, 1.0, 0.1604], ["Ga", 0.6667, 0.1667, 0.1604], ["Ga", 0.8333, 0.5, 0.1604], ["Ga", 0.0, 0.8333, 0.1604], ["Ga", 1.0, 0.3333, 0.1604], ["N", 0.0, 0.5, 0.1736], ["N", 0.1667, 0.8333, 0.1736], ["N", 0.0, 0.0, 0.1736], ["N", 0.1667, 0.3333, 0.1736], ["N", 0.3333, 0.6667, 0.1736], ["N", 0.3333, 0.1667, 0.1736], ["N", 0.5, 0.5, 0.1736], ["N", 0.6667, 0.8333, 0.1736], ["N", 0.5, 0.0, 0.1736], ["N", 0.6667, 0.3333, 0.1736], ["N", 0.8333, 0.6667, 0.1736], ["N", 0.8333, 0.1667, 0.1736], ["Ga", 0.0, 0.5, 0.2139], ["Ga", 0.1667, 0.8333, 0.2139], ["Ga", 0.0, 0.0, 0.2139], ["Ga", 0.1667, 0.3333, 0.2139], ["Ga", 0.3333, 0.6667, 0.2139], ["Ga", 0.3333, 0.1667, 0.2139], ["Ga", 0.5, 0.5, 0.2139], ["Ga", 0.6667, 0.8333, 0.2139], ["Ga", 0.5, 0.0, 0.2139], ["Ga", 0.6667, 0.3333, 0.2139], ["Ga", 0.8333, 0.6667, 0.2139], ["Ga", 0.8333, 0.1667, 0.2139], ["N", 0.1667, 0.6667, 0.2271], ["N", 0.3333, 1.0, 0.2271], ["N", 0.1667, 0.1667, 0.2271], ["N", 0.3333, 0.5, 0.2271], ["N", 0.5, 0.8333, 0.2271], ["N", 0.5, 0.3333, 0.2271], ["N", 0.6667, 0.6667, 0.2271], ["N", 0.8333, 1.0, 0.2271], ["N", 0.6667, 0.1667, 0.2271], ["N", 0.8333, 0.5, 0.2271], ["N", 0.0, 0.8333, 0.2271], ["N", 1.0, 0.3333, 0.2271], ["H", 0.3333, 1.0, 0.2481], ["H", 0.1667, 0.1667, 0.2481], ["H", 0.3333, 0.5, 0.2481], ["H", 0.5, 0.8333, 0.2481], ["H", 0.6667, 0.6667, 0.2481], ["H", 0.6667, 0.1667, 0.2481], ["H", 0.8333, 0.5, 0.2481], ["H", 0.0, 0.8333, 0.2481], ["H", 1.0, 0.3333, 0.2481], ["O", 0.5921, 0.8086, 0.7472], ["Sn", 0.5026, 0.8712, 0.7766], ["O", 0.0194, 0.323, 0.817], ["O", 0.1717, 0.5688, 0.8576], ["O", 0.9674, 0.4711, 0.9612], ["O", 0.5306, 0.2634, 0.8418], ["La", 0.2665, 0.0575, 0.8057], ["O", 0.3317, 0.6967, 0.7889], ["O", 0.8638, 0.8504, 0.8302], ["O", 0.8116, 0.7267, 0.7676], ["O", 0.7387, 0.1868, 0.8841], ["O", 0.3101, 0.4671, 0.7468], ["La", 0.5923, 0.2021, 0.7596], ["O", 0.8497, 0.1369, 0.6192], ["O", 0.3987, 0.5231, 0.8566], ["La", 0.8888, 0.6683, 0.8124], ["La", 0.3577, 0.9655, 0.7013], ["O", 0.5629, 0.0104, 0.9241], ["La", 0.0048, 0.6506, 0.9312], ["La", 0.5344, 0.3618, 0.691], ["O", 0.3381, 0.672, 0.6179], ["O", 0.9995, 0.5251, 0.6176], ["O", 0.0691, 0.0655, 0.7785], ["La", 0.0678, 0.1563, 0.9363], ["O", 0.2234, 0.7713, 0.9023], ["La", 0.1903, 0.22, 0.7386], ["O", 0.9474, 0.5377, 0.6705], ["Sn", 0.9916, 0.8846, 0.7565], ["La", 0.2789, 0.096, 0.6367], ["O", 0.7107, 0.4177, 0.7915], ["O", 0.0522, 0.1453, 0.8567], ["O", 0.9603, 0.9601, 0.9632], ["O", 0.2622, 0.5127, 0.665], ["La", 0.5724, 0.597, 0.7519], ["O", 0.7278, 0.9747, 0.8559], ["La", 0.876, 0.9284, 0.629], ["O", 0.8591, 0.1624, 0.9616], ["O", 0.5323, 0.9344, 0.6809], ["La", 0.3461, 0.6119, 0.8938], ["O", 0.4685, 0.1533, 0.667], ["O", 0.1037, 0.3305, 0.7065], ["O", 0.6821, 0.3743, 0.7238], ["La", 0.981, 0.8487, 0.6873], ["O", 0.1898, 0.8853, 0.6648], ["La", 0.7634, 0.2653, 0.9352], ["O", 0.0733, 0.0679, 0.661], ["La", 0.5611, 0.0593, 0.8396], ["O", 0.7382, 0.1703, 0.8003], ["Sn", 0.8717, 0.3704, 0.8021], ["Sn", 0.8231, 0.5168, 0.6375], ["La", 0.1757, 0.7026, 0.7564], ["O", 0.2187, 0.3417, 0.9644], ["O", 0.6244, 0.3184, 0.9616], ["O", 0.65, 0.8258, 0.6157], ["La", 0.3093, 0.2568, 0.8706], ["O", 0.8651, 0.4331, 0.8403], ["O", 0.3409, 0.172, 0.718], ["La", 0.0546, 0.2762, 0.6539], ["O", 0.4305, 0.9403, 0.7452], ["O", 0.0949, 0.834, 0.7279], ["La", 0.4369, 0.3696, 0.9413], ["O", 0.8436, 0.6613, 0.9626], ["O", 0.1745, 0.0549, 0.9049], ["O", 0.8449, 0.7043, 0.9045], ["O", 0.5357, 0.5848, 0.9641], ["O", 0.4286, 0.2574, 0.778], ["La", 0.1863, 0.6699, 0.6497], ["La", 0.607, 0.7329, 0.8406], ["O", 0.3119, 0.294, 0.8223], ["Sn", 0.2224, 0.7791, 0.8603], ["O", 0.1659, 0.2627, 0.6155], ["O", 0.9545, 0.9799, 0.7243], ["O", 0.7806, 0.8525, 0.6709], ["O", 0.099, 0.8325, 0.7853], ["O", 0.9068, 0.4484, 0.9026], ["La", 0.9805, 0.3408, 0.8673], ["O", 0.0329, 0.7474, 0.852], ["La", 0.7158, 0.4424, 0.8752], ["O", 0.2262, 0.663, 0.7099], ["La", 0.8875, 0.3661, 0.7104], ["O", 0.6957, 0.3329, 0.6187], ["O", 0.4487, 0.007, 0.7971], ["La", 0.6311, 0.0962, 0.644], ["O", 0.4382, 0.017, 0.6141], ["Sn", 0.679, 0.9807, 0.8955], ["O", 0.7626, 0.1668, 0.7358], ["O", 0.1129, 0.9543, 0.6037], ["La", 0.8913, 0.0621, 0.8139], ["La", 0.7237, 0.9766, 0.7089], ["O", 0.2616, 0.3719, 0.9068], ["O", 0.6902, 0.5354, 0.6627], ["La", 0.9783, 0.9169, 0.8747], ["La", 0.3351, 0.9948, 0.9262], ["O", 0.6366, 0.893, 0.8055], ["O", 0.8585, 0.9991, 0.9105], ["O", 0.9899, 0.5042, 0.7736], ["O", 0.8267, 0.1958, 0.6776], ["Sn", 0.2851, 0.52, 0.7068], ["O", 0.4873, 0.4728, 0.6169], ["O", 0.675, 0.5552, 0.8389], ["O", 0.2997, 0.9873, 0.8506], ["O", 0.4778, 0.5445, 0.701], ["La", 0.5183, 0.6334, 0.6464], ["La", 0.7521, 0.7758, 0.9381], ["O", 0.4251, 0.8199, 0.858], ["O", 0.1997, 0.8296, 0.9605], ["O", 0.8491, 0.6859, 0.6157], ["O", 0.3144, 0.1437, 0.9608], ["Sn", 0.5293, 0.3899, 0.8118], ["La", 0.2686, 0.4863, 0.8148], ["O", 0.5875, 0.7661, 0.8993], ["O", 0.509, 0.554, 0.7978], ["O", 0.5107, 0.3151, 0.9015]]}, "structure_after_r2scan": {"lattice_angstrom": [[9.567, 5.524, 0.0], [-9.567, 5.524, 0.0], [0.0, 0.0, 48.565]], "sites_fractional": [["Ga", 0.0032, 0.5063, 0.578], ["Ga", 0.1574, 0.8427, 0.5761], ["Ga", 0.0182, 0.9965, 0.5723], ["Ga", 0.1693, 0.3283, 0.5812], ["Ga", 0.3329, 0.6691, 0.5803], ["Ga", 0.3346, 0.1655, 0.5698], ["Ga", 0.4984, 0.499, 0.5814], ["Ga", 0.6579, 0.831, 0.5771], ["Ga", 0.4886, 0.9984, 0.5783], ["Ga", 0.6714, 0.3304, 0.5807], ["Ga", 0.8287, 0.6627, 0.5779], ["Ga", 0.8397, 0.1648, 0.581], ["N", 0.1693, 0.6761, 0.5656], ["N", 0.3279, 0.9972, 0.5614], ["N", 0.1713, 0.1714, 0.5617], ["N", 0.3316, 0.4991, 0.5665], ["N", 0.4954, 0.8357, 0.5644], ["N", 0.505, 0.3337, 0.5661], ["N", 0.662, 0.6643, 0.5652], ["N", 0.8415, 0.9975, 0.5661], ["N", 0.6685, 0.1623, 0.5666], ["N", 0.8309, 0.4966, 0.565], ["N", 0.9877, 0.8193, 0.5605], ["N", 0.0034, 0.3351, 0.5667], ["Ga", 0.1677, 0.668, 0.5251], ["Ga", 0.3331, 0.998, 0.5223], ["Ga", 0.1666, 0.1688, 0.5224], ["Ga", 0.3331, 0.4999, 0.526], ["Ga", 0.4984, 0.8332, 0.5246], ["Ga", 0.5038, 0.3367, 0.5246], ["Ga", 0.6663, 0.6662, 0.5251], ["Ga", 0.8334, 0.9999, 0.525], ["Ga", 0.6674, 0.1665, 0.5258], ["Ga", 0.8333, 0.4999, 0.5249], ["Ga", 0.9982, 0.8304, 0.5221], ["Ga", 0.0007, 0.3333, 0.5258], ["N", 0.0, 0.5, 0.5111], ["N", 0.1667, 0.8333, 0.5111], ["N", 0.0, 0.0, 0.5111], ["N", 0.1667, 0.3333, 0.5111], ["N", 0.3333, 0.6667, 0.5111], ["N", 0.3333, 0.1667, 0.5111], ["N", 0.5, 0.5, 0.5111], ["N", 0.6667, 0.8333, 0.5111], ["N", 0.5, 0.0, 0.5111], ["N", 0.6667, 0.3333, 0.5111], ["N", 0.8333, 0.6667, 0.5111], ["N", 0.8333, 0.1667, 0.5111], ["Ga", 0.0, 0.5, 0.4708], ["Ga", 0.1667, 0.8333, 0.4708], ["Ga", 0.0, 0.0, 0.4708], ["Ga", 0.1667, 0.3333, 0.4708], ["Ga", 0.3333, 0.6667, 0.4708], ["Ga", 0.3333, 0.1667, 0.4708], ["Ga", 0.5, 0.5, 0.4708], ["Ga", 0.6667, 0.8333, 0.4708], ["Ga", 0.5, 0.0, 0.4708], ["Ga", 0.6667, 0.3333, 0.4708], ["Ga", 0.8333, 0.6667, 0.4708], ["Ga", 0.8333, 0.1667, 0.4708], ["N", 0.1667, 0.6667, 0.4576], ["N", 0.3333, 1.0, 0.4576], ["N", 0.1667, 0.1667, 0.4576], ["N", 0.3333, 0.5, 0.4576], ["N", 0.5, 0.8333, 0.4576], ["N", 0.5, 0.3333, 0.4576], ["N", 0.6667, 0.6667, 0.4576], ["N", 0.8333, 1.0, 0.4576], ["N", 0.6667, 0.1667, 0.4576], ["N", 0.8333, 0.5, 0.4576], ["N", 0.0, 0.8333, 0.4576], ["N", 1.0, 0.3333, 0.4576], ["Ga", 0.1667, 0.6667, 0.4173], ["Ga", 0.3333, 1.0, 0.4173], ["Ga", 0.1667, 0.1667, 0.4173], ["Ga", 0.3333, 0.5, 0.4173], ["Ga", 0.5, 0.8333, 0.4173], ["Ga", 0.5, 0.3333, 0.4173], ["Ga", 0.6667, 0.6667, 0.4173], ["Ga", 0.8333, 1.0, 0.4173], ["Ga", 0.6667, 0.1667, 0.4173], ["Ga", 0.8333, 0.5, 0.4173], ["Ga", 0.0, 0.8333, 0.4173], ["Ga", 1.0, 0.3333, 0.4173], ["N", 0.0, 0.5, 0.4041], ["N", 0.1667, 0.8333, 0.4041], ["N", 0.0, 0.0, 0.4041], ["N", 0.1667, 0.3333, 0.4041], ["N", 0.3333, 0.6667, 0.4041], ["N", 0.3333, 0.1667, 0.4041], ["N", 0.5, 0.5, 0.4041], ["N", 0.6667, 0.8333, 0.4041], ["N", 0.5, 0.0, 0.4041], ["N", 0.6667, 0.3333, 0.4041], ["N", 0.8333, 0.6667, 0.4041], ["N", 0.8333, 0.1667, 0.4041], ["Ga", 0.0, 0.5, 0.3638], ["Ga", 0.1667, 0.8333, 0.3638], ["Ga", 0.0, 0.0, 0.3638], ["Ga", 0.1667, 0.3333, 0.3638], ["Ga", 0.3333, 0.6667, 0.3638], ["Ga", 0.3333, 0.1667, 0.3638], ["Ga", 0.5, 0.5, 0.3638], ["Ga", 0.6667, 0.8333, 0.3638], ["Ga", 0.5, 0.0, 0.3638], ["Ga", 0.6667, 0.3333, 0.3638], ["Ga", 0.8333, 0.6667, 0.3638], ["Ga", 0.8333, 0.1667, 0.3638], ["N", 0.1667, 0.6667, 0.3506], ["N", 0.3333, 1.0, 0.3506], ["N", 0.1667, 0.1667, 0.3506], ["N", 0.3333, 0.5, 0.3506], ["N", 0.5, 0.8333, 0.3506], ["N", 0.5, 0.3333, 0.3506], ["N", 0.6667, 0.6667, 0.3506], ["N", 0.8333, 1.0, 0.3506], ["N", 0.6667, 0.1667, 0.3506], ["N", 0.8333, 0.5, 0.3506], ["N", 0.0, 0.8333, 0.3506], ["N", 1.0, 0.3333, 0.3506], ["H", 0.3333, 1.0, 0.3296], ["H", 0.1667, 0.1667, 0.3296], ["H", 0.3333, 0.5, 0.3296], ["H", 0.5, 0.8333, 0.3296], ["H", 0.6667, 0.6667, 0.3296], ["H", 0.6667, 0.1667, 0.3296], ["H", 0.8333, 0.5, 0.3296], ["H", 0.0, 0.8333, 0.3296], ["H", 1.0, 0.3333, 0.3296], ["Ga", 0.9925, 0.4915, 0.997], ["Ga", 0.1685, 0.8335, 0.9964], ["Ga", 0.9979, 0.9929, 0.9989], ["Ga", 0.1701, 0.3328, 0.9997], ["Ga", 0.3276, 0.6625, 0.0056], ["Ga", 0.3282, 0.1662, 0.9978], ["Ga", 0.5067, 0.5169, 0.9995], ["Ga", 0.6705, 0.8336, 0.0073], ["Ga", 0.5021, 0.0064, 0.0057], ["Ga", 0.6617, 0.3391, 0.9977], ["Ga", 0.84, 0.6655, 0.9989], ["Ga", 0.8413, 0.1692, 0.9981], ["N", 0.1623, 0.6641, 0.0122], ["N", 0.3334, 0.0007, 0.0128], ["N", 0.1625, 0.161, 0.0133], ["N", 0.3363, 0.5033, 0.0144], ["N", 0.4992, 0.8339, 0.0122], ["N", 0.4944, 0.3391, 0.0119], ["N", 0.6755, 0.6711, 0.0149], ["N", 0.8339, 0.0018, 0.014], ["N", 0.6709, 0.1712, 0.0121], ["N", 0.8305, 0.4963, 0.0132], ["N", 0.0056, 0.8318, 0.0129], ["N", 0.0039, 0.3342, 0.0131], ["Ga", 0.1627, 0.6659, 0.053], ["Ga", 0.3304, 0.0002, 0.0533], ["Ga", 0.1661, 0.1656, 0.0528], ["Ga", 0.3333, 0.498, 0.0542], ["Ga", 0.4995, 0.8333, 0.0553], ["Ga", 0.4989, 0.3336, 0.0522], ["Ga", 0.6683, 0.6647, 0.0545], ["Ga", 0.8367, 0.0032, 0.054], ["Ga", 0.6702, 0.1705, 0.0531], ["Ga", 0.833, 0.4995, 0.0527], ["Ga", 0.0005, 0.8331, 0.0526], ["Ga", 0.0012, 0.3345, 0.0527], ["N", 0.0, 0.5, 0.0667], ["N", 0.1667, 0.8333, 0.0667], ["N", 0.0, 0.0, 0.0667], ["N", 0.1667, 0.3333, 0.0667], ["N", 0.3333, 0.6667, 0.0667], ["N", 0.3333, 0.1667, 0.0667], ["N", 0.5, 0.5, 0.0667], ["N", 0.6667, 0.8333, 0.0667], ["N", 0.5, 0.0, 0.0667], ["N", 0.6667, 0.3333, 0.0667], ["N", 0.8333, 0.6667, 0.0667], ["N", 0.8333, 0.1667, 0.0667], ["Ga", 0.0, 0.5, 0.107], ["Ga", 0.1667, 0.8333, 0.107], ["Ga", 0.0, 0.0, 0.107], ["Ga", 0.1667, 0.3333, 0.107], ["Ga", 0.3333, 0.6667, 0.107], ["Ga", 0.3333, 0.1667, 0.107], ["Ga", 0.5, 0.5, 0.107], ["Ga", 0.6667, 0.8333, 0.107], ["Ga", 0.5, 0.0, 0.107], ["Ga", 0.6667, 0.3333, 0.107], ["Ga", 0.8333, 0.6667, 0.107], ["Ga", 0.8333, 0.1667, 0.107], ["N", 0.1667, 0.6667, 0.1201], ["N", 0.3333, 1.0, 0.1201], ["N", 0.1667, 0.1667, 0.1201], ["N", 0.3333, 0.5, 0.1201], ["N", 0.5, 0.8333, 0.1201], ["N", 0.5, 0.3333, 0.1201], ["N", 0.6667, 0.6667, 0.1201], ["N", 0.8333, 1.0, 0.1201], ["N", 0.6667, 0.1667, 0.1201], ["N", 0.8333, 0.5, 0.1201], ["N", 0.0, 0.8333, 0.1201], ["N", 1.0, 0.3333, 0.1201], ["Ga", 0.1667, 0.6667, 0.1604], ["Ga", 0.3333, 1.0, 0.1604], ["Ga", 0.1667, 0.1667, 0.1604], ["Ga", 0.3333, 0.5, 0.1604], ["Ga", 0.5, 0.8333, 0.1604], ["Ga", 0.5, 0.3333, 0.1604], ["Ga", 0.6667, 0.6667, 0.1604], ["Ga", 0.8333, 1.0, 0.1604], ["Ga", 0.6667, 0.1667, 0.1604], ["Ga", 0.8333, 0.5, 0.1604], ["Ga", 0.0, 0.8333, 0.1604], ["Ga", 1.0, 0.3333, 0.1604], ["N", 0.0, 0.5, 0.1736], ["N", 0.1667, 0.8333, 0.1736], ["N", 0.0, 0.0, 0.1736], ["N", 0.1667, 0.3333, 0.1736], ["N", 0.3333, 0.6667, 0.1736], ["N", 0.3333, 0.1667, 0.1736], ["N", 0.5, 0.5, 0.1736], ["N", 0.6667, 0.8333, 0.1736], ["N", 0.5, 0.0, 0.1736], ["N", 0.6667, 0.3333, 0.1736], ["N", 0.8333, 0.6667, 0.1736], ["N", 0.8333, 0.1667, 0.1736], ["Ga", 0.0, 0.5, 0.2139], ["Ga", 0.1667, 0.8333, 0.2139], ["Ga", 0.0, 0.0, 0.2139], ["Ga", 0.1667, 0.3333, 0.2139], ["Ga", 0.3333, 0.6667, 0.2139], ["Ga", 0.3333, 0.1667, 0.2139], ["Ga", 0.5, 0.5, 0.2139], ["Ga", 0.6667, 0.8333, 0.2139], ["Ga", 0.5, 0.0, 0.2139], ["Ga", 0.6667, 0.3333, 0.2139], ["Ga", 0.8333, 0.6667, 0.2139], ["Ga", 0.8333, 0.1667, 0.2139], ["N", 0.1667, 0.6667, 0.2271], ["N", 0.3333, 1.0, 0.2271], ["N", 0.1667, 0.1667, 0.2271], ["N", 0.3333, 0.5, 0.2271], ["N", 0.5, 0.8333, 0.2271], ["N", 0.5, 0.3333, 0.2271], ["N", 0.6667, 0.6667, 0.2271], ["N", 0.8333, 1.0, 0.2271], ["N", 0.6667, 0.1667, 0.2271], ["N", 0.8333, 0.5, 0.2271], ["N", 0.0, 0.8333, 0.2271], ["N", 1.0, 0.3333, 0.2271], ["H", 0.3333, 1.0, 0.2481], ["H", 0.1667, 0.1667, 0.2481], ["H", 0.3333, 0.5, 0.2481], ["H", 0.5, 0.8333, 0.2481], ["H", 0.6667, 0.6667, 0.2481], ["H", 0.6667, 0.1667, 0.2481], ["H", 0.8333, 0.5, 0.2481], ["H", 0.0, 0.8333, 0.2481], ["H", 1.0, 0.3333, 0.2481], ["O", 0.5743, 0.7966, 0.7471], ["Sn", 0.4865, 0.8641, 0.7755], ["O", 0.0097, 0.3212, 0.8136], ["O", 0.1626, 0.5677, 0.8567], ["O", 0.9668, 0.4737, 0.9605], ["O", 0.5207, 0.2561, 0.8401], ["La", 0.2518, 0.0457, 0.806], ["O", 0.3126, 0.6906, 0.7879], ["O", 0.8565, 0.8506, 0.8288], ["O", 0.8049, 0.7129, 0.7689], ["O", 0.7184, 0.1859, 0.8809], ["O", 0.3095, 0.4633, 0.7473], ["La", 0.5662, 0.1955, 0.7555], ["O", 0.847, 0.1406, 0.6186], ["O", 0.3893, 0.5208, 0.8563], ["La", 0.8793, 0.6631, 0.8132], ["La", 0.3463, 0.9593, 0.7004], ["O", 0.5567, 0.015, 0.9234], ["La", 0.9967, 0.6493, 0.9297], ["La", 0.5568, 0.3729, 0.6875], ["O", 0.3384, 0.6783, 0.6177], ["O", 0.016, 0.5442, 0.6151], ["O", 0.0575, 0.0593, 0.7747], ["La", 0.0616, 0.1607, 0.9348], ["O", 0.2162, 0.7714, 0.9018], ["La", 0.2233, 0.2262, 0.7415], ["O", 0.9576, 0.4667, 0.6662], ["Sn", 0.9776, 0.8727, 0.7551], ["La", 0.2617, 0.085, 0.6389], ["O", 0.6924, 0.4067, 0.7889], ["O", 0.0439, 0.1534, 0.8558], ["O", 0.9584, 0.9652, 0.9627], ["O", 0.2671, 0.5087, 0.6652], ["La", 0.5735, 0.5958, 0.7523], ["O", 0.7237, 0.9743, 0.855], ["La", 0.8696, 0.9267, 0.6286], ["O", 0.8527, 0.1632, 0.9614], ["O", 0.5028, 0.902, 0.6767], ["La", 0.338, 0.6114, 0.8933], ["O", 0.4652, 0.1518, 0.6662], ["O", 0.1108, 0.3127, 0.7066], ["O", 0.6897, 0.3734, 0.7213], ["La", 0.946, 0.8141, 0.6859], ["O", 0.1718, 0.8681, 0.6646], ["La", 0.7568, 0.2628, 0.9341], ["O", 0.0519, 0.0504, 0.6603], ["La", 0.5526, 0.0523, 0.8372], ["O", 0.7294, 0.1614, 0.7996], ["Sn", 0.8566, 0.3625, 0.7982], ["Sn", 0.845, 0.514, 0.6372], ["La", 0.1597, 0.6913, 0.7545], ["O", 0.2137, 0.3404, 0.9642], ["O", 0.6256, 0.3215, 0.9612], ["O", 0.6437, 0.8398, 0.6146], ["La", 0.3006, 0.2584, 0.87], ["O", 0.8602, 0.4361, 0.8363], ["O", 0.3804, 0.1821, 0.7197], ["La", 0.0402, 0.2742, 0.655], ["O", 0.4122, 0.9237, 0.7431], ["O", 0.0929, 0.8396, 0.7262], ["La", 0.4315, 0.3718, 0.9407], ["O", 0.8382, 0.6626, 0.9621], ["O", 0.166, 0.0576, 0.9038], ["O", 0.8468, 0.719, 0.9048], ["O", 0.5315, 0.5894, 0.9643], ["O", 0.4055, 0.2538, 0.7764], ["La", 0.188, 0.6621, 0.6519], ["La", 0.5993, 0.7293, 0.8401], ["O", 0.3022, 0.2891, 0.8216], ["Sn", 0.2159, 0.7782, 0.86], ["O", 0.1636, 0.264, 0.6162], ["O", 0.8901, 0.9148, 0.7228], ["O", 0.7518, 0.8333, 0.6679], ["O", 0.0884, 0.8248, 0.7841], ["O", 0.8969, 0.4441, 0.9015], ["La", 0.9691, 0.3354, 0.8643], ["O", 0.031, 0.7568, 0.8512], ["La", 0.6986, 0.4186, 0.873], ["O", 0.2095, 0.6403, 0.7097], ["La", 0.8858, 0.3457, 0.7131], ["O", 0.7004, 0.3372, 0.619], ["O", 0.4346, 0.0048, 0.7945], ["La", 0.6227, 0.0844, 0.6436], ["O", 0.4379, 0.0257, 0.6128], ["Sn", 0.6658, 0.9803, 0.8939], ["O", 0.736, 0.1468, 0.7354], ["O", 0.1184, 0.9598, 0.6026], ["La", 0.8793, 0.059, 0.8112], ["La", 0.7013, 0.9555, 0.7082], ["O", 0.2559, 0.373, 0.907], ["O", 0.7697, 0.567, 0.6695], ["La", 0.9661, 0.9212, 0.8736], ["La", 0.327, 0.997, 0.9248], ["O", 0.619, 0.8862, 0.8049], ["O", 0.8484, 0.011, 0.91], ["O", 0.9677, 0.4749, 0.7662], ["O", 0.8123, 0.1639, 0.6786], ["Sn", 0.2824, 0.5072, 0.7072], ["O", 0.5071, 0.4974, 0.6185], ["O", 0.6635, 0.547, 0.8386], ["O", 0.297, 0.9855, 0.8498], ["O", 0.478, 0.5333, 0.7011], ["La", 0.5128, 0.6567, 0.647], ["La", 0.7488, 0.782, 0.9374], ["O", 0.4197, 0.8181, 0.8583], ["O", 0.1956, 0.8285, 0.9599], ["O", 0.8501, 0.6808, 0.6159], ["O", 0.3167, 0.1462, 0.9606], ["Sn", 0.5175, 0.3843, 0.8107], ["La", 0.2587, 0.4829, 0.814], ["O", 0.5811, 0.7672, 0.8993], ["O", 0.5002, 0.5513, 0.7977], ["O", 0.4988, 0.3063, 0.9017]]}, "definitions": "The barrier for holes is the channel's valence edge less the insulator's, and that for electrons is the insulator's conduction edge less the channel's. By our own rule, the glass's valence edge passes over one filled level for every 20 anions, which in oxides usually puts it 0.2 to 0.7 eV under the highest, and with nitrogen can put it further. Its conduction edge passes over up to as many empty levels that are spread over fewer than ten atoms.", "run_times": ["r²SCAN and HSE06 on the channel's crystal (4 atoms): 11 s on 16 vCPUs (Intel Xeon).", "melt, quench and vibrations of the glass with PET-MAD, 6 runs (91 atoms): 1,310 to 1,636 s each on 4 vCPUs (AMD EPYC).", "r²SCAN relaxation of the glass in the DFT code, 6 runs (91 atoms): 396 to 929 s each on 16 vCPUs (Intel Xeon).", "levels of the glass in the DFT code, once with HSE06 and twice with dielectric-dependent PBE0, 6 runs (91 atoms): 290 to 1,377 s each on 16 vCPUs (Intel Xeon).", "melt and quench of the insulator on the channel with PET-MAD, 10 runs (281 atoms): 1,137 to 1,614 s each on 16 vCPUs (AMD EPYC).", "r²SCAN relaxation of the stack in the DFT code, 10 runs (371 atoms): 678 to 2,433 s each on 16 vCPUs (AMD EPYC, Intel Xeon)."]}